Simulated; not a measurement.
{"formula": "Li4MoBr6F", "space_group": "F-43m", "property": "magnetocrystalline anisotropy and orbital moments", "method": {"name": "r²SCAN with spin–orbit coupling, in the projected form, by second variation", "program": "dft", "known_error": "On insulators with first-row d³ or high-spin d⁵ ions in our tests, it missed the measured anisotropy by up to 0.35 meV per magnetic atom. On eight of those in the DFT code, second variation missed by up to 0.13 meV, which was half of that crystal's measured value, and gave the wrong sign for one with a tiny anisotropy. r²SCAN has no unique form for spins that can tilt. On 60 random magnets with small cells, in the DFT code but with older PAW data and coarser k-meshes, the spin–orbit part in its multicollinear form, which we trust less, differed from the projected form's by a median of 21%, and had the other sign for 6. In the projected form, second variation came within 10% of self-consistent runs for 56 of the 58 of those that had both."}, "notes": ["Spin–orbit coupling is added to the collinear state by second variation. In r²SCAN the spin moments within atomic spheres are Mo ±2.22 μB. This calculation leaves out the U, so its moments and gap differ from the ground state's. Without spin–orbit coupling, and on a rough k-mesh, the gap is about 2.5 eV.", "With 4d and 5d ions we have set three insulators against measurements, whose sizes are uncertain by a factor of two or three. For SrRu₂O₆ and NaOsO₃ r²SCAN gave the measured easy axis, but a smaller size, by up to about five times, or fifteen with canting left out. For (NH₄)₂ReF₆, with rubidium standing in for its ammonium, it gave about twice the size that a powder's susceptibility suggests, and the other sign.", "The anisotropy is for 0 K, and includes the dipolar energy. We haven't tested the orbital moments against measurements.", "The remaining notes are on the crystal's structure and ground state.", "r²SCAN+U+rVV10 can choose the wrong magnetic order, or give one to a crystal that really has none."], "caution": "Some of these results are doubtful; see the notes after them.", "structure": {"cell": {"a": 10.737}, "sites": [["Li", "16e", 0.3516, 0.3516, 0.3516], ["Mo", "4a", 0, 0, 0], ["Br", "24f", 0.2436, 0, 0], ["F", "4c", 0.25, 0.25, 0.25]], "relaxed_in": "r²SCAN+U+rVV10 (U = 2.7 eV on Mo)", "starting_structure": "a calculated one, made by putting other elements into a structure from the Materials Project or the Crystallography Open Database and relaxing it with the learned potential PET-OMat"}, "values": {"anisotropy_constant_MJ_per_m3": -0.0028, "anisotropy_energy_meV_per_magnetic_atom": -0.0054, "easy_plane_at_right_angles_to": "c", "direction_is_clear_of_the_known_error": false, "orbital_moments_μB": {"spins along c": {"Mo": -0.019}, "spins along a": {"Mo": -0.019}}}, "ground_state": {"method": "r²SCAN+U+rVV10", "program": "dft", "energy_above_hull_meV_per_atom": 73, "magnetic_order": "antiferromagnetic"}, "notes_on_the_results": {"notes": ["In the calculated order, spins are opposed in 2/3 of the Mo–Mo pairs at 7.59 Å and in none at 10.74 Å. The real crystal's pattern can be another.", "The spins come out lying in the plane at right angles to c. Along c they cost 0.0054 meV per magnetic atom more, so K = −0.0028 MJ/m³, to within about 0.0011 from the k-points and their smearing. K is less than semilocal functionals usually miss by in an insulator, so which direction is easier isn't settled. The order has less symmetry than the crystal, and this is for the domain whose spins are reversed by the shortest step along [011] and kept by that along [110].", "In meV per magnetic atom, the energy along a less that along c is made of −0.0002 from spin–orbit coupling in second variation and −0.0051 from the dipolar fields between the atoms (without a sample's shape). Half the change in each element's spin–orbit energy is Li +0.0000, Mo +0.0071, Br −0.0076, F +0.0000. That splits what two elements cause together equally between them, and would add up to the first part if second order were exact.", "Orbital moments are means over a site's atoms, projected on orthogonalised (Löwdin) atomic orbitals, in second variation, and positive where parallel to the atom's spin.", "The elements' parts nearly cancel, so second variation may be far off a self-consistent result.", "The dipolar part is summed over the spin density of the run without spin–orbit coupling. It leaves out each atom's field on itself, taking an atom to be all the points that lie nearest to it.", "In its projected form, r²SCAN sees the spin density only along the direction that is being tested, so a tilt of the spins away from that direction has no exchange field.", "By the DFT code's own check, second variation's spin–orbit part may be off even in sign, through terms of higher order in the coupling or too coarse a k-mesh.", "The finest k-mesh has 216 points, with a smearing of 0.05 eV. The directions are compared by their free energies at that smearing. The PAW data and the cutoff, of 627 eV, are the defaults of the DFT code.", "The remaining notes are on the crystal's structure and ground state.", "The gap in r²SCAN+U+rVV10 may be too narrow, but a U on Mo or W can also open a gap in a crystal that is really a metal."]}, "run_times": {"this_property": ["r²SCAN single point (24 atoms, 3×3×3 k-mesh, spin-polarised): 17 s on 8 vCPUs (Intel Xeon).", "NumPy and SciPy, dipolar sum over the spin density: 15 s on 8 vCPUs (Intel Xeon).", "r²SCAN single point with force-theorem magnetic anisotropy, continued from the converged state (24 atoms, 3×3×3 k-mesh, 6×6×6 k-mesh for the non-self-consistent bands, spin-polarised): 3.5 min on 8 vCPUs (Intel Xeon).", "Together these used 33 vCPU-minutes."]}}